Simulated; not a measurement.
{"formula": "TbSF", "space_group": "P4/nmm", "property": "Raman spectrum", "method": {"name": "harmonic modes at Γ, from force constants, Born charges and Raman tensors by perturbation theory in r²SCAN, with Placzek's formula for a powder's areas at 532 nm and 300 K, off resonance", "program": "Our DFT code, with our own scripts for the modes, their symmetries and their areas", "known_error": "In our tests on 40 insulators, half of 110 measured Raman lines were met within 1.4%, and nine in ten within 7%; the line of largest area was the one that is measured strongest in 8 of 10 crystals (whose spectra we took from memory), and no efficiency was set against a measured one."}, "notes": ["Strongest means of largest area. Widths aren't calculated, and a narrow line may stand taller.", "Only a few kinds of bond are examined in naming a mode's motion, so it may also stretch others.", "Our tests of these vibrations against measurement had no crystal with a partly filled 4f shell in the core.", "The remaining notes are on the crystal's structure and ground state.", "Tb is calculated as trivalent, with its 4f electrons held in the core, so their moment and levels are left out. Its PAW file is pslibrary's, regenerated with an added f projector that was set by agreement with VASP.", "Tb's filled 4f level can really lie above the anions' bands, and narrow the gap greatly.", "The gap in r²SCAN is typically 20 to 30% too narrow, by our tests."], "caution": "Some of these results are doubtful; see the notes after them.", "structure": {"origin_choice": 2, "cell": {"a": 3.791, "c": 6.813}, "sites": [["Tb", "2c", 0.25, 0.25, 0.2265], ["S", "2c", 0.25, 0.25, 0.6459], ["F", "2a", 0.75, 0.25, 0]], "relaxed_in": "r²SCAN", "starting_structure": "a measured one from the Crystallography Open Database"}, "values": {"lines_allowed_by_symmetry": 6, "strongest_line_cm-1": 278, "strongest_line_percent_of_area": 46, "strongest_line_efficiency_1e-9_per_cm_per_sr": 180, "total_efficiency_1e-9_per_cm_per_sr": 390, "lines": [{"frequency_cm-1": 89, "symmetry": "Eg", "area_percent_of_strongest": "<1", "kinetic_energy_and_motion": "Tb 96%"}, {"frequency_cm-1": 161, "symmetry": "A1g", "area_percent_of_strongest": 33, "kinetic_energy_and_motion": "Tb 99%"}, {"frequency_cm-1": 264, "symmetry": "Eg", "area_percent_of_strongest": 38, "kinetic_energy_and_motion": "S 93%"}, {"frequency_cm-1": 278, "symmetry": "B1g", "area_percent_of_strongest": 100, "kinetic_energy_and_motion": "F 100%; stretches Tb–F"}, {"frequency_cm-1": 287, "symmetry": "A1g", "area_percent_of_strongest": 30, "kinetic_energy_and_motion": "S 99%"}, {"frequency_cm-1": 330, "symmetry": "Eg", "area_percent_of_strongest": 19, "kinetic_energy_and_motion": "F 97%; stretches Tb–F"}], "optical_modes_by_where_symmetry_allows_them": {"Raman": "2A1g + B1g + 3Eg", "infrared": "2A2u + 2Eu"}, "mean_electronic_permittivity": 5.37}, "ground_state": {"method": "r²SCAN", "program": "our DFT code", "energy_above_hull_meV_per_atom": 0, "magnetic_order_without_4f_moments": "none"}, "notes_on_the_results": {"notes": ["In the vibration at 278 cm⁻¹, with the largest move of an atom taken as 0.1 Å, the first-order changes of length include −0.06 to +0.06 Å for Tb–F (2.44 Å long).", "With a least direct gap of only 1.68 eV in r²SCAN, the Raman strengths are rough, and in our test a gap of 1.2 eV gave ZnO the wrong strongest line. They grow fast as a gap narrows, so any error in the gap shows in them, and a laser of 2.33 eV that is near the real gap, or above it, gives other strengths, by resonance.", "A separate calculation of its harmonic spectrum, by frozen waves, found no imaginary mode at its own wavevectors."]}, "run_times": {"this_property": ["Our DFT code, r²SCAN DFPT Γ-point phonons, permittivity and Born charges with their ground state (6 atoms, 150 k-points, 600-point k-mesh for the field's response in a reduced basis, 1,568-point k-mesh for the sum of the electric susceptibility): 98 s on 4 vCPUs (AMD EPYC).", "Our DFT code, r²SCAN DFPT Raman tensors and χ⁽²⁾ with their ground state (6 atoms, 144 k-points, 600-point non-uniform k-mesh for the field's response in a reduced basis): 2.4 min on 16 vCPUs (Intel Xeon).", "Together these used 44 vCPU-minutes."]}}